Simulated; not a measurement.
{"formula": "Li7Mn5O12", "space_group": "P-1", "property": "refractive index and optical absorption", "method": {"name": "r²SCAN+U by independent particles, moved to HSE06's gap, without excitons, local fields, phonons or spin–orbit coupling", "program": "dft", "known_error": "We have no test on magnets, and in our tests on 54 other crystals with direct gaps over 1.2 eV, it missed the refractive index measured below the gap by 3% on average."}, "notes": ["In a magnet one shift for all transitions is crude, and those within an ion's own shell, which colour many such crystals, are missing.", "The onsets share the error of HSE06's gap. In our tests on 44 magnetic insulators of 3d metals, HSE06 missed the measured gap, mostly an edge of absorption, by 0.7 eV on average, and was usually too wide.", "The remaining notes are on the crystal's structure and ground state.", "In our tests on oxides, the gap in r²SCAN with a U missed measured ones by 0.5 eV on average, and was about as often too wide as too narrow.", "r²SCAN+U can choose the wrong magnetic order, or give one to a crystal that really has none."], "values": {"refractive_index_at_long_wavelengths": 2.14, "electronic_permittivity": 4.6, "refractive_index_at_589_nm": 2.24, "refractive_index_at_589_nm_by_polarisation": {"at 17° from c": 2.1, "at 57° from b": 2.24, "at 28° from a": 2.35}, "birefringence_at_long_wavelengths": 0.226, "birefringence_at_589_nm": 0.25, "abbe_number": 15, "onset_of_direct_absorption_at_1_per_μm_eV": 2.91, "onset_above_band_gap_eV": 0.06, "onset_of_direct_absorption_at_10_per_μm_eV": 4.36, "direct_absorption_at_589_nm_per_μm": 0, "efficiency_of_an_ideal_solar_cell_0.5_μm_thick_by_direct_absorption_percent": 5.3}, "structure": {"cell": {"a": 4.954, "b": 4.97, "c": 9.758, "alpha": 86.93, "beta": 78.64, "gamma": 62.46}, "sites": [["Li", "1a", 0, 0, 0], ["Li", "2i", 0.0862, 0.3229, 0.7533], ["Li", "2i", 0.2409, 0.0029, 0.2468], ["Li", "2i", 0.4182, 0.6639, 0.7575], ["Mn", "1f", 0.5, 0, 0.5], ["Mn", "2i", 0.1669, 0.6661, 0.501], ["Mn", "2i", 0.3319, 0.3322, 0.0001], ["O", "2i", 0.0519, 0.628, 0.8908], ["O", "2i", 0.1555, 0.9712, 0.6212], ["O", "2i", 0.177, 0.3622, 0.3816], ["O", "2i", 0.3166, 0.6452, 0.1115], ["O", "2i", 0.4076, 0.9859, 0.8914], ["O", "2i", 0.4904, 0.3034, 0.618]], "relaxed_in": "r²SCAN+U (U = 1.7 eV on Mn)", "starting_structure": "a calculated one from the Materials Project"}, "ground_state": {"method": "r²SCAN+U", "program": "dft", "energy_above_hull_meV_per_atom": 23, "magnetic_order": "antiferromagnetic"}, "notes_on_the_results": {"notes": ["Every transition is moved up by 1.26 eV, which makes the least direct gap 2.89 eV, as in HSE06. The band gap in HSE06 is 2.85 eV, and without phonons nothing is absorbed between the two.", "The transition across r²SCAN+U's least direct gap is forbidden or nearly so: its Kane energy 2|p|²/m is under 0.01 eV. No transition at that point up to 3.0 eV higher has a mean Kane energy of 1 eV.", "Some polarisation reaches 1 per μm at 2.89 eV, and at 3.16 eV all of them do, a spread of 0.27 eV. The first polarisation lies at 35° from c and the last at 28° from b, 70° apart.", "Up to 10 eV, the mean ε₂, smoothed by 0.1 eV, has peaks of 0.72 at 3.3 eV, 6.5 at 5.5 eV and 5.3 at 7.1 eV.", "Sunlight (AM1.5G) offers 2.7 mA/cm² above the band gap of 2.85 eV, of which a film 500 nm thick on a mirror, with no reflection at its front, absorbs 2.3. With only the radiative loss of a perfect absorber with that gap, a film's efficiency would be 5.3%."]}, "run_times": {"this_property": ["HSE06 single point with band energies (48 atoms, 24 k-points, bands at 6 k-points, spin-polarised): 59 s on 32 vCPUs (AMD EPYC).", "r²SCAN+U single point with independent-particle optics (48 atoms, 96 k-points, 48-point k-mesh for the optics, 326 bands, k·p interpolation between the k-points, spin-polarised): 5.3 min on 16 vCPUs (Intel Xeon).", "r²SCAN+U single point with independent-particle optics (48 atoms, 96 k-points, 1 k-point for the optics, 111 empty bands, spin-polarised): 4.2 min on 16 vCPUs (Intel Xeon).", "Together these used 3.0 vCPU-hours."]}}